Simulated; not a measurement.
{"kind": "the pinning of a ferroelectric domain wall by a point defect", "material": "Hf₀.₅Zr₀.₅O₂ (ordered, in planes that alternate along c)", "phase": "the polar orthorhombic phase (Pca2₁), with its long axis a, its polar and spacer layers of oxygen stacked along b, and its polar axis c. Its non-polar parent is taken as the cubic fluorite", "condition": "on its own relaxed lattice", "wall": "180° wall on (100), with the tetragonal pattern reversed and the polar layers in register", "domains": "B is A under the operation (a,b,−c) about a cation's site of the cubic fluorite. The tetragonal pattern is the oxygen columns' alternating shift along a.", "route": "As the wall moves, the threefold oxygens pass through the cations' plane, into the next tetrahedron along c.", "defect": "a proton bound to O, with a charge of +1", "site": "at (0.25, 0.25, 0.25) of the non-polar parent's cell. The oxygen's site has 4 cation neighbours in A and 4 in B", "method": "Plane-wave PAW DFT at 0 K, with no applied field and no zero-point energy, in our DFT code, whose builds are named with the runs below. The main method is r²SCAN+rVV10, on whose forces the structures were relaxed. The periodic cell has 192 sites and two walls, and is 42 Å long. Its vectors are held at the clean cell's, midway through a step. The defect repeats every 7.1 Å along the wall, one to 51 Å², and every energy is for that area. A uniform background balances its charge, with no correction. Its images make a charged sheet, whose field can attract a wall that is more polarisable than a domain. One wall was put at 6 places, 2.6 Å apart. At each, the defect began on its own site, wherever the switching had carried that, and its diffusion wasn't searched. Deep in a domain the defect lies 10.4 Å or more from either wall. Each time DFT relaxed it, the learned potential PET-MAD then relaxed 11 shaken copies, and DFT tried the lowest other forms that it found, and those from the wall's other places, if any. PET-MAD also relaxed up to 14 starts each time with one nearby oxygen moved by about 1 Å. DFT tried up to three low forms from those, and any like forms from the other places, short of a hop, which lowered 1 of the 8 structures, by up to 0.07 eV. A wall's stated distance leaves out any slide or lean of under a fifth of a step. At its lowest place, the host's moves and any empty site count from a clean cell whose wall lies only about there, which can shift them by 0.1 Å or more. A climbing elastic band joins each place to the next. It began on the clean wall's path, and on another too where PET-MAD found a lower one from other orders of the moving rows. The values in r²SCAN, PBEsol, LDA and HSE06 are single points on the main method's structures, stretched to each one's own lattice, which tend to agree better than separate relaxations would. Our DFT code's energies are on a shifted 2×2×1 k-mesh, at a cutoff of 540 eV (510 in HSE06). Its search for lower electronic states was on for each of those points, which were closed shells, without spin.", "numerical_checks": "For 55 cases in AlN, GaN and ZnO, a cell of 1.5 or 2 times the area, with longer columns, changed 54 bindings by 0.012 eV on average (7% of their mean size, and 0.15 eV at most, though some under 0.04 eV rose by half or more), and one by 0.22 eV, or 46% (GaN's N vacancy with a charge of +3, which took another form in the wider cell). But the barrier through the defect, less the clean wall's, fell in 46 of the 47 that have one, on average by about 100% of its mean size, and in nine enough to change its sign. For three defects in PbTiO₃, at 2.25 times the area, those two changes were 27% and 87%. For six at HfO₂'s Pbca wall, at twice the area, they were 7% and 104%, and for a charged vacancy the second changed sign. At another of HfO₂'s (010) walls three bindings fell by 8 to 38%, most for a charged vacancy that had held the wall partway through a step. So barriers, and such bindings, hold only for the cell that is named. Other walls of fluorites, and the niobates, hadn't been compared so. In 16 cases VASP's bindings on the same structures differed by 4% on average. Three times as many shaken copies changed none of 15 defects in AlN, HfO₂ and PbTiO₃ by over 1 meV, but shakes can miss a lower form altogether. Only fluorites can have had such starts, and the method says if they did. ", "lab_check": "No measured wall energy, barrier or binding energy was found for HfO₂ or ZrO₂, so these values are unchecked. Of the first twelve 180° walls calculated in Hf₀.₅Zr₀.₅O₂, the main method's lowest is the one that is locally Pbca, which is the one that has been imaged (PMC8814215). That is a weak test, since earlier calculations agree. A preprint's line scans find more La at two of HfO₂'s walls than in the domains (arXiv:2603.15041), and our mark, set beforehand, was that La paired with a vacancy binds by over 0.05 eV at more than half of the walls. It does so at four of the six that were calculated, one of them by only 0.07 eV, and the other two give no binding, since the vacancy hops. That too is weak, as it tests only a sign, and our rule for telling a hop was settled after those runs.", "doubts": ["Some of these results are doubtful; see the notes after them."], "frame": "The wall lies in the xy plane, with the domain A above it and B below, and a step moves it upwards, so that B grows. From the non-polar parent, A's cations are shifted against its anions towards +x, and B's towards −x, and at a 90° wall both towards +z as well. A row is a line of atoms along x.", "clean_wall's_barrier_eV": {"r²SCAN+rVV10": 0.112, "r²SCAN": 0.105, "PBEsol": 0.116, "LDA": 0.138, "HSE06": 0.106}, "as_the_wall_passes": {"states": ["defect deep in A, after a hop", "wall 5.2 Å below the proton's anion, after a hop", "top of band 1", "wall 1.3 Å below the proton's anion", "top of band 2", "wall 0.3 Å below the proton's anion", "top of band 3", "wall 1.6 Å above the proton's anion, after a hop", "top of band 4, after a hop", "wall 5.3 Å above the proton's anion, after a hop", "top of band 5, after a hop", "wall 7.9 Å above the proton's anion, after a hop", "defect deep in B, after a hop"], "energies_eV": {"r²SCAN+rVV10": [0.0, -0.055, 0.605, 0.352, 0.466, 0.287, 0.466, -0.18, 0.079, -0.014, 0.15, 0.019, 0.032], "r²SCAN": [0.0, -0.058, 0.55, 0.304, 0.443, 0.279, 0.443, -0.211, 0.067, -0.017, 0.144, 0.017, 0.029], "PBEsol": [0.0, -0.055, 0.556, 0.295, 0.427, 0.236, 0.427, -0.201, 0.077, -0.023, 0.147, 0.011, 0.022], "LDA": [0.0, -0.056, 0.6, 0.328, 0.428, 0.221, 0.427, -0.191, 0.099, -0.023, 0.168, 0.012, 0.026], "HSE06": [0.0, -0.06, 0.51, 0.27, 0.43, 0.275, 0.431, -0.249, 0.055, -0.028, 0.139, 0.008, 0.018]}}, "in_r²SCAN+rVV10": {"clean_wall_energy_mJ_per_m2": 250, "single_domain": {"lattice_Å": {"a": 5.251, "b": 5.039, "c": 5.063}, "change_of_polarisation_as_the_wall_passes_by_Berry_phases_µC_per_cm2": 134.4}, "deep_in_A": {"note": "The defect has left its named site here."}, "deep_in_B": {"note": "The defect has left its named site here."}, "at_the_lowest_of_the_wall's_places": {"note": "The defect has left its named site here."}}, "from_the_last_filled_level_to_the_first_empty_one_on_the_k-mesh_deep_in_A_deep_in_B_and_at_the_lowest_place_eV": {"about": "The charged sheet bends the bands across this cell, which can narrow these by 1 eV or more, and in a squat cell its images can widen them. So they're neither the crystal's gap nor a lone defect's level.", "r²SCAN+rVV10": [4.0, 3.79, 4.03], "HSE06": [5.04, 4.84, 5.06], "with_the_walls_and_no_defect": {"r²SCAN+rVV10": 4.36, "HSE06": 5.48}}, "structure_in_r²SCAN+rVV10": {"about": "The atoms within 3.9 Å of the defect at the lowest of the wall's places, in Å from it. It has hopped there, and a vacancy's centre is still its old site.", "atoms": ["H 0.000 0.000 0.000", "O 0.388 -0.551 0.717", "O -1.032 1.005 -1.005", "O 1.480 1.251 -1.165", "O -0.302 -1.561 -1.747", "Hf -2.467 0.270 0.384", "O -1.077 1.796 1.466", "Zr 0.246 -2.565 -0.026", "O 1.461 1.570 1.551", "Zr 0.263 0.220 -2.639", "Zr 0.277 2.648 0.038", "Zr 0.069 0.366 2.722", "Hf 2.709 0.301 0.346", "O -1.878 -0.610 2.127", "O 2.438 -1.554 -0.434", "O -2.660 -1.576 -0.435", "O -1.090 -3.240 1.438", "O 0.760 -1.417 3.358", "O 2.162 -0.761 -3.092", "O 3.207 -0.614 2.108", "O -0.298 3.458 -1.774"]}, "notes_on_the_results": {"doubts": ["In 8 of the 13 states, which are marked below, the proton has left the named anion. Their energies include that hop, so no binding, barrier or difference between the domains is given that would rest on them.", "Beside the wall the search also found a form that is 0.17 eV under the lowest place in r²SCAN+rVV10. It isn't counted, since an atom had hopped or too much of the host had moved.", "At 2 of its places the flat wall was no minimum, and all or part of it moved with no barrier.", "Band 1 passes a form that lies at least 290 meV below both its ends (31% of its height), which the values leave out.", "Band 4 passes a form that lies at least 100 meV below both its ends (28% of its height), which the values leave out.", "Band 1 has a well on its way. Between its images the highest climbs, upwards and downwards, are 0.95 and 0.34 eV in r²SCAN+rVV10, while the other values count only its top and its ends.", "Band 2 has a well on its way. Between its images the highest climbs, upwards and downwards, are 0.19 and 0.18 eV in r²SCAN+rVV10, while the other values count only its top and its ends.", "Band 4 has a well on its way. Between its images the highest climbs, upwards and downwards, are 0.36 and 0.12 eV in r²SCAN+rVV10, while the other values count only its top and its ends."]}, "run_times": ["r²SCAN+rVV10 relaxation of the unit cell in our DFT code, with starts or steps proposed by the learned potential PET-MAD, and its Berry phases (12 atoms): 55 s on 8 vCPUs (AMD EPYC).", "r²SCAN+rVV10 relaxations and elastic bands of a clean wall in our DFT code, with starts or steps proposed by the learned potential PET-MAD and a rough term for long-range fields (96 atoms): 1,049 s on 16 vCPUs (AMD EPYC).", "r²SCAN+rVV10 single points in our DFT code, with a search for lower electronic states, 3 runs (96 to 193 atoms): 514 to 2,355 s each on 16 vCPUs (AMD EPYC, Intel Xeon).", "r²SCAN+rVV10 relaxations and elastic bands of the clean wall in the defect's cell, in our DFT code, with starts or steps proposed by the learned potential PET-MAD (192 atoms): 2,527 s on 32 vCPUs (AMD EPYC).", "r²SCAN+rVV10 relaxations of the defect with the wall at one place, in our DFT code, with starts or steps proposed by the learned potential PET-MAD, 9 runs (193 atoms): 309 to 1,830 s each on 16 vCPUs (AMD EPYC, Intel Xeon).", "r²SCAN+rVV10 relaxations in our DFT code, where the defect's forms at the wall's places differed, from each other's, 2 runs (193 atoms): 708 to 8,864 s each on 16 vCPUs (AMD EPYC, Intel Xeon).", "a search by the learned potential PET-MAD for forms of the defect with one anion moved far, and r²SCAN+rVV10 relaxations in our DFT code of any low ones, 8 runs (193 atoms): 152 to 647 s each on 16 vCPUs (AMD EPYC, AMD EPYC 9755, Intel Xeon).", "r²SCAN+rVV10 elastic bands of one step of the wall, in our DFT code, with starts or steps proposed by the learned potential PET-MAD, 5 runs (193 atoms): 1,778 to 5,355 s each on 16 vCPUs (AMD EPYC, Intel Xeon).", "r²SCAN relaxation of the unit cell in our DFT code, with starts or steps proposed by the learned potential PET-MAD, and its Berry phases (12 atoms): 61 s on 8 vCPUs (AMD EPYC).", "r²SCAN single points in our DFT code, with a search for lower electronic states, 2 runs (192 to 193 atoms): 1,567 to 3,688 s each on 16 vCPUs (AMD EPYC, Intel Xeon).", "PBEsol relaxation of the unit cell in our DFT code, with starts or steps proposed by the learned potential PET-MAD, and its Berry phases (12 atoms): 62 s on 8 vCPUs (AMD EPYC).", "PBEsol single points in our DFT code, with a search for lower electronic states, 2 runs (192 to 193 atoms): 370 to 493 s each on 16 vCPUs (AMD EPYC, Intel Xeon).", "LDA relaxation of the unit cell in our DFT code, with starts or steps proposed by the learned potential PET-MAD, and its Berry phases (12 atoms): 55 s on 8 vCPUs (AMD EPYC).", "LDA single points in our DFT code, with a search for lower electronic states, 2 runs (192 to 193 atoms): 579 to 613 s each on 16 vCPUs (AMD EPYC, Intel Xeon).", "HSE06 relaxation of the unit cell in our DFT code, with starts or steps proposed by the learned potential PET-MAD (12 atoms): 60 s on 8 vCPUs (AMD EPYC).", "HSE06 single points in our DFT code, with a search for lower electronic states (192 atoms): 3,895 s on 32 vCPUs (AMD EPYC).", "HSE06 single points in our DFT code, with a search for lower electronic states (193 atoms): 299 s on one H100."]}